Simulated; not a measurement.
{"formula": "BaIn2As", "space_group": "P4mm", "property": "plasma frequency and Fermi velocity", "method": {"name": "r²SCAN+rVV10", "program": "The DFT code and BoltzTraP2 26.3.1", "known_error": "In our tests on 28 metals, its plasma frequencies missed the measured ones by 13% in the median and were mostly too high, most of all in the magnets Fe and FeSn, at 1.7 and 2.6 times the measured."}, "notes": ["BoltzTraP2 interpolated the bands from 1056 irreducible k-points. The sums over the Fermi surface are at 300 K, without spin–orbit coupling. The plasma frequency is Drude's, unscreened. All electrons are taken to have one mean free path λ, which isn't calculated. Correlations that make electrons heavier are left out."], "values": {"plasma_frequency_eV": 3.24, "rms_fermi_velocity_1e5_m_per_s": 7.47, "resistivity_times_mean_free_path_1e-16_ohm_m2": 35.7, "lowest_plasma_frequency_eV": 0.87, "highest_plasma_frequency_eV": 3.92, "resistivity_times_mean_free_path_along_best_axis_1e-16_ohm_m2": 24.7, "resistivity_times_mean_free_path_along_worst_axis_1e-16_ohm_m2": 352}, "structure": {"cell": {"a": 4.392, "c": 6.238}, "sites": [["Ba", "1a", 0, 0, 0], ["In", "2c", 0.5, 0, 0.4713], ["As", "1b", 0.5, 0.5, 0.7921]], "relaxed_in": "r²SCAN+rVV10", "starting_structure": "a calculated one from the Alexandria database"}, "ground_state": {"method": "r²SCAN+rVV10", "program": "dft", "energy_above_hull_meV_per_atom": 105, "magnetic_order": "none"}, "notes_on_the_results": {"notes": ["The plasma frequency is 3.92 eV in the ab plane and 0.87 along c, with a root mean square of 3.24. On their own k-mesh, these sums have 0.22 states per eV and atom at the Fermi level.", "The resistivity times λ is 24.7 × 10⁻¹⁶ Ω m² in the ab plane and 352 along c, with a harmonic mean of 35.7."]}, "run_times": {"this_property": ["r²SCAN+rVV10 single point with band energies, 2 runs (4 atoms, 392 k-points): 11 s (bands at 75 k-points) and 12 s (bands at 168 k-points) on 4 vCPUs (AMD EPYC).", "r²SCAN+rVV10 single point with band energies, 5 runs (4 atoms, 392 k-points): from 7 s (bands at 396 k-points) to 11 s (bands at 1,056 k-points) on 16 vCPUs (AMD EPYC), summing to 46 s.", "BoltzTraP2, band interpolation and Boltzmann transport, 4 runs (4 atoms, 2 bands): from 4 s (168 irreducible k-points) to 10 s (1,056 irreducible k-points) on 4 vCPUs (AMD EPYC), summing to 24 s.", "Together these used 15 vCPU-minutes."]}}